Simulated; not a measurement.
{"material": "Zn(0001) on C-ended WC(0001) (tungsten carbide structure)", "family": "metal films on conducting carbides and nitrides", "design": {"metal": "Zn(0001)", "substrate": "WC(0001):C"}, "interface": "Zn(0001) on C-ended WC(0001) (tungsten carbide structure)", "metal_structure": "hcp", "model": "A clean film on a clean face, at 0 K. It is strained to a common cell with at least six of its atoms to a layer, and never to a smaller one or a multiple of that, even where the two lattices match, so it usually meets the face at many different sites. The work of adhesion is the work to part them, or twice the metal's surface energy if that is less. The contact angle follows from it by the Young–Dupré equation.", "method": "r²SCAN+rVV10 with PAW at 450 eV, in the DFT code. The learned potential PET-MAD searched for the face's reconstruction and the film's placing, and DFT relaxed the lowest that it found, with the ceramic's lower half held and the film's outer layers rigid. There is no dipole correction. Each material's crystal and surface energy, and an insulator's band edges, were calculated once beforehand, and aren't among this design's timed runs.", "check_against_measurements": {"summary": "The work of adhesion was compared with published wetting, mostly read at second hand (Samsonov 1980, Xiao 1996, Nicholas 1998, Frage 2002, and others). Nearly all is of liquid drops, whose works were divided by 0.78, the median ratio of the liquids' measured tensions to the calculated surface energies. Only six pairs on these crystals were scored, too few for a verdict. Changes between Ag, Cu, Co and Ni on TiN were 0.89 J/m² off, against 1.68 for predicting none. The one change of substrate was 2.7 J/m² off, against a single doubtful angle for Co on ZrN, so the least change is supported only for a change of metal. On TiN and TiC, Ag, Cu, Co and Sn came out 0.5 to 1.2 J/m² too high. Pairs that reacted in the laboratory or were disputed were left out, though some are allowed here, such as Co on TiC. The angle was not scored, and the height is unchecked. Those six are all on the rock salt structure. Two that were found later, Cu on Mo₂C and Ag on Ti₂SnC, were missed by 0.1 and 0.2 J/m². The second was calculated to wet fully, so its value is just twice silver's surface energy. The other structures are unchecked, as are films of Sb, Bi and compounds.", "properties": {"work of adhesion": {"bar": "missed, with an error in a change of 1.30 J/m² where at most 0.45 was allowed, on 4 independent changes where 8 were needed", "least_change_taken_as_resolved": "1.5 J/m²"}}}, "work_of_adhesion_J_per_m2": 1.15, "work_to_part_J_per_m2": 2.72, "work_to_part_before_sides_relax_J_per_m2": 3.61, "work_to_part_by_PET_MAD_J_per_m2": 3.07, "contact_angle_degrees": 0, "metal_surface_energy_J_per_m2": 0.58, "ceramic_surface_energy_mean_of_both_faces_J_per_m2": 5.39, "first_layer_above_highest_ceramic_atom_angstrom": 1.71, "first_layer_to_nearest_ceramic_atom": {"Zn–W": {"least_angstrom": 2.65, "mean_angstrom": 3.13}, "Zn–C": {"least_angstrom": 2.04, "mean_angstrom": 2.06}}, "area_angstrom2": 51.2, "film_principal_strains": [-0.0206, -0.0206], "angle_as_laid_between_film_shortest_in_plane_bond_and_face_shortest_repeat_degrees": 19.1, "k_mesh": [4, 4, 1], "structure_relaxed_by_PET_MAD": {"cell_angstrom": [[-5.813, -5.035, 0.0], [1.453, -7.552, 0.0], [0.0, 0.0, 27.286]], "elements": ["W", "W", "W", "W", "W", "W", "W", "C", "C", "C", "C", "C", "C", "C", "W", "W", "W", "W", "W", "W", "W", "C", "C", "C", "C", "C", "C", "C", "W", "W", "W", "W", "W", "W", "W", "C", "C", "C", "C", "C", "C", "C", "Zn", "Zn", "Zn", "Zn", "Zn", "Zn", "Zn", "Zn", "Zn", "Zn", "Zn", "Zn", "Zn", "Zn", "Zn", "Zn", "Zn", "Zn", "Zn", "Zn", "Zn", "Zn", "Zn", "Zn", "Zn", "Zn", "Zn", "Zn", "Zn", "Zn", "Zn", "Zn", "Zn", "Zn", "Zn", "Zn"], "positions_angstrom": [[-2.907, -10.07, 5.5], [-4.36, -7.552, 5.5], [-1.454, -7.552, 5.5], [-2.907, -5.035, 5.5], [-0.0, -5.035, 5.5], [-1.454, -2.518, 5.5], [-0.0, -0.0, 5.5], [-2.907, -8.391, 6.859], [-4.36, -5.874, 6.859], [-1.454, -5.874, 6.859], [-2.907, -3.357, 6.859], [-0.0, -3.357, 6.859], [-0.0, -8.391, 6.859], [-4.36, -10.908, 6.859], [-2.907, -10.069, 8.296], [-4.36, -7.552, 8.296], [-1.453, -7.552, 8.296], [-2.907, -5.034, 8.296], [0.0, -5.034, 8.296], [-1.453, -2.517, 8.296], [0.0, 0.0, 8.296], [-2.911, -8.388, 9.684], [-4.356, -5.874, 9.688], [-1.452, -5.873, 9.674], [-2.901, -3.352, 9.683], [-0.001, -3.357, 9.687], [0.001, -8.387, 9.686], [-4.358, -10.913, 9.683], [-2.904, -10.067, 11.176], [-4.367, -7.549, 11.216], [-1.458, -7.554, 11.147], [-2.904, -5.024, 11.147], [0.01, -5.036, 11.147], [-1.444, -2.508, 11.216], [1.458, -7.559, 11.216], [-2.912, -8.398, 12.435], [-4.324, -5.864, 12.466], [-1.449, -5.871, 12.4], [-2.906, -3.341, 12.436], [-0.007, -3.382, 12.467], [-0.017, -8.365, 12.468], [-4.344, -10.909, 12.436], [-4.728, -15.653, 14.56], [-5.385, -13.258, 14.57], [-4.363, -17.881, 13.778], [-2.973, -13.893, 14.553], [-3.616, -11.411, 14.305], [-2.255, -16.35, 14.295], [-7.038, -17.493, 13.778], [-7.215, -15.045, 14.301], [-6.038, -19.998, 13.781], [-3.891, -16.856, 17.07], [-4.352, -14.276, 16.992], [-4.848, -11.763, 16.739], [-1.931, -15.102, 16.735], [-2.348, -12.584, 17.078], [-2.899, -10.079, 16.547], [-5.808, -18.47, 16.127], [-6.28, -15.961, 16.742], [-6.819, -13.384, 17.072], [-4.841, -15.674, 19.415], [-5.326, -13.156, 19.415], [-4.357, -18.191, 19.415], [-2.904, -13.996, 19.415], [-3.388, -11.478, 19.415], [-2.419, -16.513, 19.415], [-6.779, -17.352, 19.415], [-7.264, -14.835, 19.415], [-6.295, -19.869, 19.415], [-3.872, -16.792, 21.786], [-4.357, -14.275, 21.786], [-4.841, -11.758, 21.786], [-1.935, -15.114, 21.786], [-2.419, -12.597, 21.786], [-2.904, -10.08, 21.786], [-5.81, -18.471, 21.786], [-6.295, -15.953, 21.786], [-6.779, -13.436, 21.786]]}, "structure_relaxed_by_DFT": {"cell_angstrom": [[-5.813, -5.035, 0.0], [1.453, -7.552, 0.0], [0.0, 0.0, 27.286]], "elements": ["W", "W", "W", "W", "W", "W", "W", "C", "C", "C", "C", "C", "C", "C", "W", "W", "W", "W", "W", "W", "W", "C", "C", "C", "C", "C", "C", "C", "W", "W", "W", "W", "W", "W", "W", "C", "C", "C", "C", "C", "C", "C", "Zn", "Zn", "Zn", "Zn", "Zn", "Zn", "Zn", "Zn", "Zn", "Zn", "Zn", "Zn", "Zn", "Zn", "Zn", "Zn", "Zn", "Zn", "Zn", "Zn", "Zn", "Zn", "Zn", "Zn", "Zn", "Zn", "Zn", "Zn", "Zn", "Zn", "Zn", "Zn", "Zn", "Zn", "Zn", "Zn"], "positions_angstrom": [[-2.907, -10.07, 5.5], [-4.36, -7.552, 5.5], [-1.454, -7.552, 5.5], [-2.907, -5.035, 5.5], [-0.0, -5.035, 5.5], [-1.454, -2.518, 5.5], [-0.0, -0.0, 5.5], [-2.907, -8.391, 6.859], [-4.36, -5.874, 6.859], [-1.454, -5.874, 6.859], [-2.907, -3.357, 6.859], [-0.0, -3.357, 6.859], [-0.0, -8.391, 6.859], [-4.36, -10.908, 6.859], [-2.907, -10.069, 8.296], [-4.36, -7.552, 8.296], [-1.453, -7.552, 8.296], [-2.907, -5.034, 8.296], [0.0, -5.034, 8.296], [-1.453, -2.517, 8.296], [0.0, 0.0, 8.296], [-2.914, -8.393, 9.666], [-4.365, -5.876, 9.668], [-1.453, -5.874, 9.656], [-2.905, -3.349, 9.666], [0.001, -3.35, 9.668], [0.006, -8.395, 9.668], [-4.354, -10.914, 9.665], [-2.907, -10.069, 11.151], [-4.37, -7.552, 11.184], [-1.462, -7.558, 11.116], [-2.906, -5.025, 11.116], [0.01, -5.039, 11.116], [-1.448, -2.509, 11.185], [1.459, -7.562, 11.184], [-2.903, -8.389, 12.386], [-4.309, -5.867, 12.406], [-1.451, -5.875, 12.344], [-2.906, -3.362, 12.387], [-0.02, -3.402, 12.405], [-0.029, -8.353, 12.407], [-4.366, -10.906, 12.383], [-4.785, -15.655, 14.403], [-5.337, -13.208, 14.425], [-4.37, -17.953, 13.759], [-2.943, -13.958, 14.392], [-3.515, -11.443, 14.155], [-2.311, -16.416, 14.185], [-6.968, -17.473, 13.76], [-7.224, -14.965, 14.182], [-6.076, -19.973, 13.753], [-3.896, -16.846, 16.799], [-4.353, -14.273, 16.725], [-4.843, -11.757, 16.707], [-1.939, -15.103, 16.669], [-2.352, -12.584, 16.795], [-2.905, -10.079, 16.471], [-5.804, -18.47, 16.011], [-6.284, -15.95, 16.679], [-6.823, -13.386, 16.798], [-4.84, -15.667, 19.115], [-5.324, -13.15, 19.115], [-4.356, -18.184, 19.115], [-2.902, -13.989, 19.115], [-3.387, -11.471, 19.115], [-2.418, -16.506, 19.115], [-6.778, -17.345, 19.115], [-7.262, -14.828, 19.115], [-6.293, -19.862, 19.115], [-3.871, -16.786, 21.486], [-4.356, -14.268, 21.486], [-4.84, -11.751, 21.486], [-1.933, -15.107, 21.486], [-2.418, -12.59, 21.486], [-2.902, -10.073, 21.486], [-5.809, -18.464, 21.486], [-6.294, -15.946, 21.486], [-6.778, -13.429, 21.486]]}, "work_of_adhesion_is_capped": "The calculated work to part is larger than the metal's own work of cohesion, so the work of adhesion is the latter. The work to part is the interface's, and a margin of under about 0.1 J/m² doesn't settle which would break first.", "run_times": ["search of a film's placings with PET-MAD (78 atoms): 97 s on 16 vCPUs (Intel Xeon).", "r²SCAN+rVV10 relaxation of a slab, 5 runs (36 to 78 atoms): 38 to 267 s each on 16 vCPUs (AMD EPYC)."]}